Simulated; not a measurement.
{"formula": "Sr2CaBN3", "space_group": "P4/mmm", "property": "point defect", "of": {"defect": "Li on Sr's site"}, "method": {"name": "r²SCAN supercell at one k-point, searched from several starting structures in PBEsol, corrected for its size, and set against HSE06's band edges", "program": "VASP 6.6.1, with our DFT code for the band edges and the permittivity, and pydefect 0.10.1 for the correction", "known_error": "Twenty-four acceptors' levels were 0.26 eV from measured ones on average, and mostly too deep, and localised holes were up to 0.8 eV too deep; formation energies were 0.5 eV off for Schottky and Frenkel pairs, nearly all in halides, and a like calculation of neutral oxygen vacancies was 0.8 eV off."}, "notes": ["Charges from +1 to −1 were calculated, in a supercell of 56 atoms whose images lie 10.5 Å apart. There, at one mean-value k-point, away from Γ, VASP relaxed twelve defect structures with PBEsol, and then, with r²SCAN, the best at each charge that the defect held. A relaxation stops, often at its first step in the second functional, once it is predicted to gain under 4 meV more in the first or 8 meV in the second, and that gain is counted. One that runs out of steps may have up to 50 meV left. The size correction (after Kumagai and Oba) uses a static permittivity of 24 to 124 by axis.", "N₂ is taken as no richer than at 1000 K and 1 bar, and all else is at 0 K.", "Only the nearest neighbours are listed, so longer bonds may be left out.", "The remaining notes are on the crystal's structure and ground state.", "The gap in r²SCAN is typically 20 to 30% too narrow, by our tests."], "caution": "Some of these results are doubtful; see the notes after them.", "values": {"host_band_gap_eV": 1.7, "stable_charges": [0, -1], "further_charges_may_be_stable": true, "transition_levels": [{"charges": "0/-1", "above_valence_band_eV": 0.26, "below_conduction_band_eV": 1.44}], "formation_energy_with_fermi_level_at_valence_band_top_eV": {"0": 1.57, "-1": 1.83}, "formation_energy_with_fermi_level_in_mid_gap_eV": 0.98, "growth_for_these_energies": {"favours_the_defect": "most", "chemical_potentials_from_elements_at_0_K_eV": {"Li": -0.39, "Sr": -0.54}, "in_equilibrium_with": ["the phases into which the crystal would decompose, in its place", "N₂ gas at 1000 K and 1 bar", "solid Ca₃BN₃ from the Materials Project", "solid Sr₃BN₃ (structure by analogy)", "solid LiCaN from the Materials Project", "solid LiSr₄B₃N₆ from the Materials Project"]}, "unpaired_electrons": {"0": 1, "-1": 0}}, "structure": {"cell": {"a": 3.716, "c": 8.379}, "sites": [["Sr", "2g", 0, 0, 0.2849], ["Ca", "1c", 0.5, 0.5, 0], ["B", "1d", 0.5, 0.5, 0.5], ["N", "1a", 0, 0, 0], ["N", "2h", 0.5, 0.5, 0.3392]], "relaxed_in": "r²SCAN", "starting_structure": "a calculated one, made by putting other elements into a structure from the Materials Project or the Crystallography Open Database and relaxing it with the learned potential PET-OMat"}, "ground_state": {"method": "r²SCAN", "program": "our DFT code", "energy_above_hull_meV_per_atom": 18, "magnetic_order": "none"}, "notes_on_the_results": {"notes": ["Aligned by the mean electrostatic potential, HSE06's valence-band top lies 0.41 eV below r²SCAN's, and its conduction-band bottom 0.04 eV above r²SCAN's, whose gap is 1.25 eV with the supercell's settings. Unless it is said below, a deep level stays put while those edges move, so its depth changes by that edge's shift.", "At the level (0/−1) the hole is localised on and around one N (one with 4 Ca, 1 Li and 1 Sr neighbours), though it is at the point of spreading. Its energy is taken from the orbital that it empties, in the distorted cell with that orbital filled, since r²SCAN would spread it out, and moves with the valence-band top from r²SCAN to HSE06. In our tests holes that spread this far over their neighbours came out 0.2 to 0.3 eV too deep in a cell of the usual size. So this acceptor may really be shallow. It isn't known whether the defect can turn positive, since no starting structure put a second hole into the first one's distortion.", "At a charge of −1, it has 3 N at 2.04 to 2.38 Å, where Sr had 5 N at 2.39 to 2.67 Å (of which 2 N are now 3.14 Å away), and lies 0.5 Å off the site. At a charge of 0 the defect has the localised hole. 28% of its orbital is on one N, with 48% in all on five more N, up to 7.4 Å away. The first N's bond to Li, of 2.04 Å, shortens by 0.01 Å, its bond to Sr, of 2.40 Å, lengthens by 0.06 Å, and its 4 bonds to Ca, of 2.54 to 2.57 Å, lengthen by between 0.02 and 0.07 Å.", "These energies put the crystal 18 meV per atom above its competing phases of other formulas, which is within the functional's error, so it is taken as level with them, which narrows the chemical potentials' range or fixes them.", "The following capture's numbers are only for information, and aren't settled, since the carrier is loosely trapped, and in GaN such a one's emission came out 0.8 eV too low. At a charge of 0 the defect can capture an electron from the conduction-band bottom, which frees 1.44 eV. The atoms then move, by 2.6 amu^½ Å in mass-weighted distance, and give 0.46 eV to phonons, so the emission peaks at 0.98 eV. Of that relaxation, 0.29 eV is the correction for the cell's size, mostly for the ions' polarisation beyond it. The motion and its forces are only those within the cell. By the forces that set off that motion, the phonons' mean energy is 36 meV, and so the Huang–Rhys factor is 13. That makes the band 0.30 eV wide at half its height in the cold, and 0.39 eV at 300 K. The two states' parabolas cross 0.52 eV up, which is the classical barrier to capture without light. Any error in HSE06's gap passes into these energies.", "With the Fermi level at the valence-band top, the formation energy is 3.11 eV at a charge of +1. By these runs that charge is never stable, and in a larger cell the defect may not keep it."]}, "run_times": {"this_property": ["Our DFT code, r²SCAN single point (7 atoms, 72 k-points): 5 s on 4 vCPUs (AMD EPYC).", "Our DFT code, HSE06 single point with band energies (7 atoms, 128 k-points, bands at 1 k-point): 24 s on 16 vCPUs (AMD EPYC).", "Our DFT code, r²SCAN single point with band energies (7 atoms, 216 k-points, bands at 4 k-points): 5 s on 4 vCPUs (AMD EPYC).", "Our DFT code, r²SCAN DFPT Γ-point phonons, permittivity and Born charges with their ground state (7 atoms, 196 k-points, further k-points of its own for the field's response): 16 s on 16 vCPUs (AMD EPYC).", "Our DFT code, r²SCAN DFPT Γ-point phonons with their ground state (7 atoms, 768 k-points): 27 s on 16 vCPUs (AMD EPYC).", "pydefect, finite-size charge corrections, 16 runs: 2 to 4 s each on 4 vCPUs (AMD EPYC), summing to 43 s.", "Its runs, timed or not, include those on the perfect crystal, and any on an element, but not those behind its hull of competing phases."]}}